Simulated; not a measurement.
{"formula": "EuSe", "space_group": "Fm-3m", "property": "band gap", "method": {"name": "HSE06, without phonons or spin–orbit coupling", "program": "our DFT code", "known_error": "In our tests on three rock-salt chalcogenides of divalent europium, HSE06's gap was 1 to 1.5 eV narrower than the measured one, and we have no test on its other compounds."}, "notes": ["The least direct gap is taken within one spin.", "With divalent europium this gap depends on the code: VASP's is usually about 0.3 eV narrower than our DFT code's.", "HSE06 with spin–orbit coupling isn't set up here for magnets.", "The remaining notes are on the crystal's structure and ground state.", "r²SCAN can make the volume of a compound of divalent Eu 5% too small."], "caution": "The crystal's structure or ground state is in some doubt; see the notes after the results.", "structure": {"cell": {"a": 6.078}, "sites": [["Eu", "4a", 0, 0, 0], ["Se", "4b", 0.5, 0.5, 0.5]], "relaxed_in": "r²SCAN+rVV10", "starting_structure": "a measured one from the Crystallography Open Database"}, "values": {"band_gap_eV": 0.56, "gap_type": "indirect", "valence_top_at": "Γ", "conduction_bottom_at": "X", "least_direct_gap_eV": 0.9, "least_direct_gap_at": "X", "band_gap_with_spin_orbit_eV": null}, "measured": ["Measured: band gap 1.8 eV (NaCl structure, 4f7 to 4f6(5d6s)1 gap).", "Measured: band gap 1.8 eV (NaCl structure, 4f7 to 4f6(5d6s) gap).", "Measured: band gap 1.8 eV (298 K)."], "ground_state": {"method": "r²SCAN+rVV10", "program": "our DFT code", "energy_above_hull_meV_per_atom": 0, "band_gap_eV": 0.0, "magnetic_order": "ferromagnetic"}, "notes_on_the_results": {"notes": ["Both edges belong to the majority spin.", "The structure was relaxed as a metal's, since r²SCAN+rVV10 leaves it no gap.", "The remaining notes are on the crystal's structure and ground state.", "Its volume ends 5% smaller than in the measured structure from which it began, which is beyond the usual error.", "r²SCAN puts europium's filled 4f states too high, which often closes a gap, and then makes its magnetic order unreliable. In that functional the crystal's electrons nearly fill whole bands, so the real one may well be a semiconductor.", "r²SCAN+rVV10 can choose the wrong magnetic order in a metal."]}, "run_times": {"this_property": ["Our DFT code, HSE06 single point with band energies, 2 runs (2 atoms, 7×7×7 k-mesh, spin-polarised): 17 s (bands at 6 k-points) and 19 s (bands at 3 k-points) on 16 vCPUs (AMD EPYC).", "Our DFT code, PBEsol+U single point, 2 runs (2 atoms, 4×4×4 k-mesh, spin-polarised): 4 to 5 s each on 4 vCPUs (AMD EPYC).", "Our DFT code, PBEsol+U search for the lowest filling of the orbitals (2 atoms, 4×4×4 k-mesh, spin-polarised, light settings): 3 s on 4 vCPUs (AMD EPYC).", "Our DFT code, HSE06 single point with band energies (2 atoms, 7×7×7 k-mesh, bands at 6 k-points, spin-polarised): 71 s on 16 vCPUs (AMD EPYC).", "Together these used 29 vCPU-minutes."]}}